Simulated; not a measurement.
{"formula": "CaLa2CrO6", "space_group": "P-1", "property": "relaxed structure and formation energy", "method": {"name": "r²SCAN+U (U = 1 eV on Cr)", "program": "dft", "known_error": "On oxides and halides with a U in our tests, it missed measured formation enthalpies by 0.03 eV per atom and volumes by 1% on average. Its competing phases and elements may have used one too. Put on one zero, their energies agreed within 0.13 meV per atom in nine of ten, but about one magnetic run in fifty ended in another state."}, "notes": ["A learned potential took the relaxation's first steps, and DFT finished it. No distortion of lower symmetry was looked for, except any that an order of spins or orbitals brings, so the crystal may be unstable against one.", "The hull is built from a list of measured and predicted phases of these elements, in the same method. Most of those were relaxed by a learned potential and then loosely by DFT, which in a few left the potential's cell as it was.", "The energies of the metals with a U, and of O₂, F₂ and Cl₂, each have a shift that is fitted to measured formation enthalpies.", "A label such as O1 counts that element's sites, in the structure's order.", "The formation energy is relative to fcc Ca, double hcp La, Cr's fitted energy and O₂'s fitted energy.", "Its gap is called direct or indirect in the zone of the magnetic cell, which is twice as large as the crystal's primitive cell and folds its bands.", "r²SCAN+U can choose the wrong magnetic order, or give one to a crystal that really has none.", "With a U, an order of the d orbitals can distort a crystal far more than it really does."], "caution": "Some of these results are doubtful; see the notes after them.", "values": {"formation_energy_eV_per_atom": -3.204, "energy_above_hull_meV_per_atom": 56, "band_gap_eV": 0.93, "gap_is_direct": false, "least_direct_gap_eV": 0.94, "density_g_per_cm3": 5.88, "volume_Å3_per_atom": 13.16, "magnetic_order": "antiferromagnetic", "kind_of_order_is_decided_in_this_method": true, "net_moment_μB_per_formula_unit": 0.0, "dimensions_of_bonding": 3, "is_polar": false, "nearest_neighbours_Å": {"Cr–O": 1.89, "Ca–O": 2.23, "La–O": 2.4}, "neighbours": {"Ca": "6 O (2 at 2.23, 2 at 2.25 and 2 at 2.29 Å) [CaO₆ octahedron, angles 84 to 96°]", "La": "8 O at 2.40 to 3.04 Å [4 more O at 3.31 to 3.41 Å]", "Cr": "6 O (2 at 1.89, 2 at 1.92 and 2 at 1.97 Å) [CrO₆ octahedron]", "O1": "1 Cr at 1.97 Å, 1 Ca at 2.25 Å and 3 La (1 at 2.41, 1 at 2.56 and 1 at 3.04 Å)", "O2": "1 Cr at 1.89 Å, 1 Ca at 2.23 Å and 2 La at 2.45 and 2.49 Å", "O3": "1 Cr at 1.92 Å, 1 Ca at 2.29 Å and 3 La (1 at 2.40, 1 at 2.86 and 1 at 2.99 Å)"}, "shortest_distances_of_other_pairs_Å": {"La–Cr": 3.4, "Ca–La": 3.46, "La–La": 3.88, "Ca–Cr": 3.98}, "lowest_mixture_of_other_formulas": [{"formula": "LaCrO3", "space_group": "Pnma", "share_of_atoms": 0.333, "formation_energy_eV_per_atom": -3.199, "structure_is_from": "the Materials Project"}, {"formula": "La2CrO6", "space_group": "C2/c", "share_of_atoms": 0.3, "formation_energy_eV_per_atom": -3.02, "structure_is_from": "the Materials Project"}, {"formula": "CaO", "space_group": "Fm-3m", "share_of_atoms": 0.2, "formation_energy_eV_per_atom": -3.293, "structure_is_from": "the Materials Project"}, {"formula": "La2O3", "space_group": "P-3m1", "share_of_atoms": 0.167, "formation_energy_eV_per_atom": -3.771, "structure_is_from": "the Materials Project"}], "energy_above_that_mixture_meV_per_atom": 56}, "structure": {"cell": {"a": 5.549, "b": 5.674, "c": 5.761, "alpha": 91.7, "beta": 118.74, "gamma": 118.54}, "sites": [["Ca", "1a", 0, 0, 0], ["La", "2i", 0.4906, 0.2494, 0.7283], ["Cr", "1g", 0, 0.5, 0.5], ["O", "2i", 0.1161, 0.808, 0.3412], ["O", "2i", 0.1283, 0.3397, 0.3283], ["O", "2i", 0.4467, 0.7196, 0.828]], "relaxed_in": "r²SCAN+U (U = 1 eV on Cr)", "before_relaxation": {"source": "a calculated one from the Alexandria database", "space_group": "R-3", "cell": {"a": 5.865, "c": 13.739}, "sites": [["Ca", "3a", 0, 0, 0], ["La", "6c", 0, 0, 0.2624], ["Cr", "3b", 0, 0, 0.5], ["O", "18f", 0.0417, 0.4248, 0.25]]}}, "notes_on_the_results": {"notes": ["The crystal's relaxation began in space group R-3 with 10 atoms in the primitive cell, and didn't keep that symmetry.", "Through its 6 O, Ca shares edges with 8 La, and corners with 6 Cr. Through its 8 O, La shares a face with 1 Cr, edges with 4 Ca, 5 La and 2 Cr, and corners with 4 La and 1 Cr. Through its 6 O, Cr shares faces with 2 La, edges with 4 La, and corners with 6 Ca and 2 La.", "No other structure of this formula was found to lie lower.", "Occupations of the d shells' natural orbitals, out of 1 for each spin, with U = 1 eV on Cr: Cr, majority 0.98 × 2, 0.44, 0.36, 0.30 and minority 0.35, 0.32, 0.19, 0.14 × 2.", "The electrons with a U may settle in several states, and this is the lowest that a search found in this cell. The orbitals with a U have less symmetry than the starting structure, and the atoms were free to follow.", "In our tests on oxides of tetravalent or pentavalent Cr, so narrow a gap in r²SCAN with a U was typically a quarter of HSE06's. So it may be several times too narrow, though the only one that we could set against measurement was too wide."]}, "run_times": {"relaxation_and_ground_state": ["The learned potential PET-OMat, first guess at the structure, which DFT may not use (10 atoms): 10 s on 4 vCPUs (AMD EPYC).", "r²SCAN+U single point (10 atoms, 4×4×4 k-mesh, spin-polarised): 16 s on 4 vCPUs (AMD EPYC).", "r²SCAN+U search for the lowest filling of the orbitals, 3 runs (spin-polarised, light settings): from 40 s (10 atoms, 3×3×3 k-mesh) to 96 s (20 atoms, 12 k-points) on 4 vCPUs (AMD EPYC), summing to 3.6 min.", "r²SCAN+U single point, 10 runs: from 11 s to 35 s (both of those: 10 atoms, 4×4×4 k-mesh, spin-polarised) on 4 vCPUs (AMD EPYC), summing to 4.2 min.", "r²SCAN+U single point, 16 runs (spin-polarised): from 11 s (10 atoms, 144 k-points, light settings) to 42 s (20 atoms, 196 k-points) on 16 vCPUs (AMD EPYC), summing to 5.3 min.", "r²SCAN+U relaxation, 2 runs (10 atoms, spin-polarised): 39 s (5×5×5 k-mesh, 12 steps) and 60 s (150 k-points, 15 steps) on 16 vCPUs (AMD EPYC).", "r²SCAN+U single point with band energies, 3 runs (20 atoms, 196 k-points, spin-polarised): from 32 s (bands at 30 k-points) to 65 s (bands at 259 k-points) on 16 vCPUs (AMD EPYC), summing to 2.3 min.", "Together these used 3.0 vCPU-hours."]}}